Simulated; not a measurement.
{"property": "core-level binding energies and their shifts (XPS)", "surface": "bare Ir(111)", "species": "O3 (ozone), adsorbed whole. 3 of its O are each bonded to 1 Ir of the surface.", "structure_from": "r²SCAN+rVV10 in our DFT code relaxed it, after a search with a learned potential. It's the lowest structure found in which the adsorbate stays whole, but the search also met a lower product of a reaction. In that functional it lies at -2.91 eV from the clean slab and the free adsorbate.", "series": ["Core levels after adsorption of oxidants on bare Ir(111), changing the oxidant", "Core levels after adsorption of O3 on the close-packed faces of bare metals, changing the metal"], "slab": "The slab was cut from the bulk crystal, with 4 atomic layers. The lowest 2 are held at the bulk's places. Here its cell has 64 Ir and 3 O in all, on 1.02 nm², which makes 0.98 of the added species per nm².", "definition": "A binding energy is the energy that takes one electron out of that atom's core shell, with the other electrons relaxed and the nuclei held, as in the main line of an X-ray photoelectron spectrum (XPS). It counts from the Fermi level. For a shift from a gas, the clean face's work function is added. A shift is this line less the other, so that a positive one is a higher binding energy. Its initial-state part is the change in the depth of the shell's Kohn–Sham level without a hole, and its final-state part is the rest, which is negative where the hole is better screened. Satellites, multiplets and vibrations are left out.", "method": "Plane-wave PAW DFT in VASP 6.6.1, in r²SCAN, RPBE and PBEsol, all on that one structure, with a cutoff of 450 eV, real-space projectors, Gaussian smearing of 0.15 eV, a shifted 3×3 mesh, and the Coulomb kernel cut off across the vacuum. The PAW files are Ir and O. Each energy is the difference of two self-consistent total energies, with and without the hole (ΔSCF). The hole is spherical and has no spin, and the rest of the core is frozen. The runs have no spin. The electron goes to the Fermi level. Our own classical correction, for a charge and its mirror image with the calculated dipole, takes out the repulsion of the hole's periodic images. Charges are Bader's, from critic2, and count the hole's own. They're only a rough guide to a shift, since a hole makes its atom's basin swell, and the border between two atoms of one element moves easily. So a species' gain of Bader electrons overstates what the hole draws from the slab, most of all where its atom is bonded to the surface. A bond here is a distance within about 0.4 Å of the sum of two covalent radii.", "scale": "The calculation gives only differences, so each functional is made to match one measured line of each element, which no shift depends on: O 1s at 539.9 eV in H2O gas (as given by Ozaki et al., 2016); Ir 4f7/2 at 60.8 eV from the Fermi level in iridium (as given by the X-Ray Data Booklet).", "known_errors": "Our lab check was on faces of metals, clean and with atoms or small molecules. r²SCAN missed 19 measured shifts of the substrate's own top atoms by 0.07 eV on average, or 20% of their mean size (RPBE by 0.06 eV and PBEsol by 0.06 eV), and by 0.1 at most, and had the right sign in 15 of the 15 of 0.2 eV or more. It missed 34 binding energies by 0.20 eV on average, or 0.05% (RPBE by 0.26 eV and PBEsol by 0.27 eV), and by 0.7 at most. In a change of those from one species or surface to another it missed by 0.29 eV, or 23% of the changes' mean size. That met our own marks. On the molecules by which we chose the PAW files, r²SCAN's shifts differed on average from those of all-electron PySCF, whose whole core relaxes, by 0.03 eV for O (2%; 8 molecules; 0.05 eV in the final-state part alone). No all-electron calculation has tested the frozen core of Ir. In tests on Al, Cu or Ru, a line moved by 0.02 eV on average and 0.07 at most with the holes twice as far apart, at the same coverage (6 holes, in PBEsol); by 0.01 eV on average and 0.02 at most with a finer k-mesh (6 holes, in PBEsol); by 0.04 eV on average and 0.14 at most with a cutoff of 600 eV and exact projectors (6 holes, in r²SCAN). At the top of a tall species the holes' distance moved one by 0.11 eV. No thicker slab of a metal was tested. No shift of a surface species from a free molecule was checked against measurements, and such a one also has the error of the face's vacuum level. The lines are for this coverage, and include the field of the species in the other cells. In three PBEsol tests outside metals, a quarter of the coverage moved a line by 0.14 to 0.37 eV, or 14 to 27% of the species' change to the vacuum level. A line also depends on its structure: bonds 0.02 Å shorter moved one molecule's Hf 4f by 0.22 eV.", "substrate": {"about": "Its own lines are of a hole in a supercell of 64 atoms of the bulk crystal, at the slab's calculated lattice. The scales' crystals have lattices of their own, so even a pure metal's line can differ a little from the one that sets its scale.", "binding_energy_eV": {"Ir 4f7/2": {"r²SCAN": 60.81, "RPBE": 60.81, "PBEsol": 60.81}}, "clean_face's_work_function_eV": {"r²SCAN": 5.56, "RPBE": 5.35, "PBEsol": 5.64}, "work_function_with_the_species_in_r²SCAN_eV": 5.86}, "lines": [{"line": "O 1s", "atom": "O1", "which_is": "O in O3, bonded to O, and to Ir of the surface", "atoms_like_it_with_itself": 2, "bond_lengths_ang": {"O": [1.45], "surface Ir": [1.98]}, "height_over_the_clean_face's_outermost_heavy_atom_ang": 2.0, "binding_energy_eV": {"r²SCAN": 530.56, "RPBE": 530.6, "PBEsol": 530.76}, "shifts": [{"from": "free O3's O bonded to O", "eV": {"r²SCAN": -5.62, "RPBE": -5.62, "PBEsol": -5.37}, "initial-state_part_in_r²SCAN_eV": -0.78, "final-state_part_in_r²SCAN_eV": -4.84}], "in_r²SCAN": {"bader_charge_without_and_with_the_hole_e": [-0.38, -0.3], "species'_gain_of_bader_electrons_with_the_hole": 0.79, "correction_for_the_hole's_images_already_included_eV": 0.0}}, {"line": "O 1s", "atom": "O2", "which_is": "O in O3, bonded to 2 O, and to Ir of the surface", "atoms_like_it_with_itself": 1, "bond_lengths_ang": {"O": [1.45, 1.45], "surface Ir": [2.32]}, "height_over_the_clean_face's_outermost_heavy_atom_ang": 2.1, "binding_energy_eV": {"r²SCAN": 532.77, "RPBE": 532.8, "PBEsol": 532.97}, "shifts": [{"from": "free O3's O bonded to 2 O", "eV": {"r²SCAN": -8.96, "RPBE": -8.88, "PBEsol": -8.64}, "initial-state_part_in_r²SCAN_eV": -3.49, "final-state_part_in_r²SCAN_eV": -5.47}], "in_r²SCAN": {"bader_charge_without_and_with_the_hole_e": [-0.1, -0.1], "species'_gain_of_bader_electrons_with_the_hole": 0.84, "correction_for_the_hole's_images_already_included_eV": 0.0}}, {"line": "Ir 4f7/2", "atom": "Ir3", "which_is": "surface Ir bonded to 9 Ir, and to O of the species", "atoms_like_it_with_itself": 3, "bond_lengths_ang": {"Ir": "2.67 to 2.80", "species O": [1.98]}, "height_over_the_clean_face's_outermost_heavy_atom_ang": 0.1, "binding_energy_eV": {"r²SCAN": 60.82, "RPBE": 60.82, "PBEsol": 60.83}, "shifts": [{"from": "the substrate's own line", "eV": {"r²SCAN": 0.01, "RPBE": 0.01, "PBEsol": 0.02}, "initial-state_part_in_r²SCAN_eV": -0.05, "final-state_part_in_r²SCAN_eV": 0.06}], "in_r²SCAN": {"bader_charge_without_and_with_the_hole_e": [0.24, 0.06], "range_of_the_like_atoms'_initial-state_shifts_from_this_one_eV": [-0.3, 0.0], "correction_for_the_hole's_images_already_included_eV": 0.0}}], "agreement_of_the_functionals": {"shifts_whose_sign_they_agree_on": 2, "shifts_whose_sign_they_disagree_on": 0, "other_shifts_within_0.1_eV_of_zero_in_one_or_more": 1, "their_mean_span": "0.20 eV, or 4% of the shifts' mean size"}, "clean_face's_top_atoms'_binding_energies_in_r²SCAN_eV": ["Ir bonded to 9 Ir, 0.0 Å deep: 60.34", "Ir bonded to 12 Ir, 2.2 Å deep: 60.96"], "structure": {"about": "In Å, with z along the outward normal. The atoms with lines are numbered, and the rest of the species and the slab's nearest atoms follow.", "cell_ang": [[10.844, 0.0, 0.0], [-5.422, 9.391, 0.0], [0.0, 0.0, 19.0]], "atoms": ["O1 0.00 0.00 0.00", "O2 -1.16 0.86 0.11", "Ir3 -2.56 -0.43 -1.92", "O -2.32 0.01 0.00", "Ir 0.24 -0.43 -1.91", "Ir -1.15 1.91 -1.95", "Ir -3.85 0.34 -4.13", "Ir -2.51 -1.97 -4.12", "Ir -5.25 -0.43 -1.98", "Ir -3.88 -2.80 -1.98", "Ir -3.90 1.95 -2.00", "Ir -1.16 0.34 -4.16", "Ir -1.15 -2.80 -1.99", "Ir 1.58 1.94 -2.00", "Ir -7.91 -0.43 -1.98"]}, "run_times": ["the ground state of a slab in VASP, in PBEsol and then RPBE and then r²SCAN (67 atoms): 2,535 s on 16 vCPUs (AMD EPYC).", "a core hole of a slab in VASP, in PBEsol and then RPBE and then r²SCAN, 3 runs (67 atoms): 1,533 to 2,516 s each on 16 vCPUs (AMD EPYC, Intel Xeon)."]}